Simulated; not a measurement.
{"formula": "PdCu14Al", "space_group": "Amm2", "property": "electric field gradients and quadrupole couplings", "method": {"name": "r²SCAN", "program": "dft", "known_error": "In our tests on 74 crystals, 83 quadrupole couplings of various elements lay typically 10% from the measured ones, and within 25% four times in five, though small ones can be far off."}, "caution": "Some of these results are doubtful; see the notes after them.", "values": {"sites": null}, "structure": {"cell": {"a": 8.387, "b": 5.084, "c": 8.89}, "sites": [["Pd", "2a", 0, 0, 0], ["Cu", "2b", 0.5, 0, 0.1711], ["Cu", "2b", 0.5, 0, 0.6696], ["Cu", "4c", 0.2504, 0, 0.3349], ["Cu", "4c", 0.2562, 0, 0.8335], ["Cu", "4d", 0, 0.2494, 0.2505], ["Cu", "4e", 0.5, 0.2482, 0.4195], ["Cu", "8f", 0.2565, 0.2485, 0.5863], ["Al", "2a", 0, 0, 0.502]], "relaxed_in": "r²SCAN", "starting_structure": "a calculated one from the Alexandria database"}, "ground_state": {"method": "r²SCAN", "program": "dft", "energy_above_hull_meV_per_atom": 35, "magnetic_order": "none"}, "notes_on_the_results": {"notes": ["The gradients are for atoms at rest. Vzz is the tensor's principal value of largest size, in 10²¹ V/m², and η its asymmetry. C_Q is the size of eQVzz/h, for ⁶³Cu, which has spin 3/2 and Q = −220 mb (Stone, IAEA, INDC(NDS)-0833, 2021). A site's number counts its element's sites in the structure's order. None is given as a value, since a gradient at Cu didn't settle.", "The gradient at Cu1 didn't settle, since its Vzz of about +0.37 changes by 0.19 on a coarser mesh of k-points.", "The gradient at Cu2 didn't settle, since its Vzz of about −0.35 changes by 0.17 on a coarser mesh of k-points.", "At Cu3, Vzz = +1.21 along its bonds to Al and Cu and η = 0.38, so ⁶³Cu has C_Q = 6.44 MHz and its NQR line at 3.30 MHz. A coarser mesh of k-points changes it by 14%.", "At Cu4, Vzz = −1.09 along its bonds to Cu and Pd and η = 0.10, so ⁶³Cu has C_Q = 5.81 MHz and its NQR line at 2.91 MHz. A coarser mesh of k-points changes it by 12%.", "At Cu5, Vzz = −2.83 at 44° to its shortest bond (to Cu) and η = 0.95, so ⁶³Cu has C_Q = 15.0 MHz and its NQR line at 8.57 MHz. A coarser mesh of k-points changes it by 9%.", "The gradient at Cu6 didn't settle, since its Vzz of about +0.18 changes by 0.17 on a coarser mesh of k-points.", "At Cu7, Vzz = −1.69 at 14° to its shortest bond (to Cu) and η = 0.67, so ⁶³Cu has C_Q = 9.00 MHz and its NQR line at 4.83 MHz. A coarser mesh of k-points changes it by 9%.", "By Löwdin's projections, Cu3's d orbitals hold 9.79 electrons, and dxy + dx²−y² − (dxz + dyz)/2 − dz² is +0.02, with z along the axis of Vzz; Cu5's d orbitals hold 9.77 electrons, and dxy + dx²−y² − (dxz + dyz)/2 − dz² is 0.00, with z along the axis of Vzz; Cu7's d orbitals hold 9.79 electrons, and dxy + dx²−y² − (dxz + dyz)/2 − dz² is −0.01, with z along the axis of Vzz. These counts move charge from anions to cations, so they compare only between sites with like neighbours, and to about 0.03 electron. A positive imbalance makes Vzz more positive, but uneven p orbitals, which aren't counted, often outweigh it.", "Vzz at other sites: Pd +4.06, Al −1.08.", "At another element's site that isn't called unsure, a coarser mesh of k-points may change the gradient by up to a quarter, or by 0.04 × 10²¹ V/m² where it is small."]}, "run_times": {"this_property": ["r²SCAN single point with electric field gradients, 2 runs (16 atoms): 53 s (500 k-points) and 79 s (1,080 k-points) on 16 vCPUs (Intel Xeon).", "r²SCAN single point (16 atoms, 1,200 k-points): 1.8 min on 16 vCPUs (Intel Xeon).", "Together these used 63 vCPU-minutes."]}}